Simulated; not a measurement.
{"material": "amorphous Si₄₃N₃₁H₂₆ at 1.986 g/cm³", "nominal_atomic_percent": {"H": 26.0, "N": 31.0, "Si": 43.0}, "how_its_cells_were_made": "Learned potentials (NEPs) cooled 6 melts of about 123 atoms (starting temperature 3300 to 3700 K) at 7.1 to 33 K/ps, at the stated density. Of several coolings of each, the amorphous one of lowest energy was annealed by the learned potential PET-MAD. The amorphous ones were 4 from NEP89 and 2 from the NEP fitted to PBEsol. VASP, in r²SCAN+rVV10 without spin, then relaxed each glass's atoms at 0 K. Springs hindered gas molecules from forming while it was hot. The density is an input. So fast a quench leaves far more dangling bonds than a real film has, and the composition may really crystallise or unmix.", "cell": "Number 4 of 6. One cell's values scatter about the glass's.", "atoms_in_the_cell": {"H": 32, "N": 38, "Si": 53}, "structure": {"method": "A learned potential's quench, last relaxed in r²SCAN+rVV10 by our DFT code.", "cubic_cell_side_angstrom": 11.974, "positions_angstrom": {"H": [[2.75, 4.2, 7.32], [5.58, 10.04, 8.34], [0.19, 11.75, 5.9], [9.09, 11.47, 4.52], [7.33, 11.31, 4.05], [3.78, 7.54, 9.36], [6.46, 1.89, 8.84], [6.51, 11.84, 7.04], [4.07, 8.67, 1.72], [0.36, 8.73, 5.38], [11.35, 6.23, 5.62], [2.95, 8.12, 4.98], [4.48, 0.58, 8.25], [4.85, 4.44, 8.39], [1.78, 11.64, 2.97], [7.41, 10.47, 11.62], [1.79, 5.96, 5.84], [4.5, 0.77, 5.18], [11.84, 10.55, 2.96], [8.78, 6.67, 9.04], [1.98, 9.75, 1.2], [1.82, 9.79, 7.91], [0.83, 6.1, 9.26], [9.89, 8.51, 9.33], [2.4, 1.95, 4.24], [2.27, 11.36, 7.57], [6.68, 5.93, 9.9], [9.68, 9.93, 6.45], [11.89, 5.13, 8.48], [8.68, 10.93, 1.86], [5.09, 6.57, 6.75], [4.01, 10.7, 6.39]], "N": [[11.34, 7.83, 11.73], [8.55, 0.79, 11.17], [10.51, 1.58, 6.84], [3.12, 4.05, 1.3], [10.45, 10.78, 11.87], [2.28, 2.73, 3.6], [2.36, 4.1, 8.26], [9.94, 10.74, 6.99], [3.7, 1.0, 0.25], [1.84, 0.77, 10.14], [0.83, 5.59, 0.75], [7.96, 10.93, 9.05], [10.34, 9.4, 9.5], [11.18, 7.18, 2.38], [2.51, 7.68, 11.81], [9.95, 0.03, 4.56], [1.32, 6.59, 9.99], [3.72, 5.19, 10.66], [4.15, 2.5, 9.97], [9.01, 2.73, 9.22], [0.9, 9.9, 10.74], [1.86, 10.73, 8.25], [3.31, 10.48, 10.91], [9.64, 3.26, 0.21], [11.03, 10.05, 2.58], [1.66, 3.05, 11.17], [0.45, 8.52, 4.4], [2.11, 7.25, 2.58], [11.89, 2.61, 8.93], [5.73, 0.09, 10.54], [10.4, 0.91, 1.92], [10.47, 0.18, 9.26], [4.71, 6.33, 1.05], [11.34, 2.38, 4.18], [0.3, 3.06, 1.6], [0.59, 4.96, 3.64], [0.3, 3.86, 6.33], [11.35, 1.42, 11.41]], "Si": [[9.36, 4.76, 1.09], [3.74, 3.17, 2.73], [6.24, 10.27, 3.96], [0.59, 1.95, 10.35], [7.39, 11.55, 10.61], [6.74, 2.73, 6.26], [10.92, 2.92, 5.79], [8.47, 2.53, 10.98], [4.5, 11.47, 11.69], [6.15, 4.03, 4.04], [1.48, 3.95, 0.65], [5.23, 1.27, 9.34], [0.66, 6.22, 2.42], [8.87, 4.01, 5.8], [8.12, 3.75, 8.04], [6.85, 10.56, 7.74], [3.76, 4.05, 9.31], [10.2, 0.24, 10.96], [9.66, 10.75, 8.67], [1.93, 11.06, 9.9], [0.78, 6.88, 11.57], [10.01, 1.4, 3.54], [11.22, 9.45, 10.99], [2.96, 10.74, 3.23], [7.53, 5.94, 8.67], [2.93, 1.84, 10.99], [4.87, 1.53, 1.48], [4.33, 11.26, 5.04], [7.76, 2.21, 4.21], [7.2, 9.0, 5.98], [8.03, 8.03, 0.53], [4.4, 4.78, 0.27], [7.33, 8.38, 2.79], [10.38, 1.79, 8.55], [0.64, 3.91, 8.04], [10.71, 0.01, 6.1], [3.4, 7.4, 1.41], [7.26, 4.52, 2.01], [2.1, 8.53, 3.82], [6.31, 3.21, 0.33], [10.93, 2.22, 0.87], [0.62, 3.22, 3.29], [10.11, 11.13, 1.58], [2.22, 9.47, 11.75], [8.84, 7.94, 4.56], [6.4, 6.61, 1.62], [3.0, 6.72, 10.31], [10.16, 7.09, 0.93], [5.03, 11.17, 2.02], [10.95, 8.53, 3.45], [6.56, 6.87, 6.73], [7.72, 5.86, 4.97], [0.53, 5.33, 5.36]]}}, "density": {"method": "It's an input.", "g_per_cm3": 1.99}, "pressure": {"method": "The static pressure at that density, in r²SCAN+rVV10 by our DFT code.", "known_error": "It was within 1.5 GPa of VASP's in 19 films. It depends on the quench, and isn't a prediction of a deposited film's stress.", "gpa": -2.9}, "thermal_conductivity": {"method": "Calculated by the harmonic theory of Allen and Feldman, in r²SCAN+rVV10 without spin, by our plane-wave PAW DFT code. That relaxed the cell's atoms again at its volume, to 0.003 eV/Å, and found its force constants by perturbation theory, at 500 eV and the k-point (¼, ¼, ¼). They were interpolated to 4×4×4 wavevectors. The long-ranged forces of the Born charges are left out in this cell, where the filled and empty levels at that k-point, which may be a defect's, lie within 0.5 eV, and the levels there are smeared by 0.05 eV. A mode's diffusivity sums its couplings to the others by the heat flux, and we gave that sum's delta function a Gaussian's standard deviation of 1.4 meV, which is four spacings of the lower half of the modes. The modes have Bose–Einstein statistics, and the structure is frozen at every temperature. Anharmonicity, the long free paths of sound waves, any electrons' heat and a film's interfaces are left out.", "known_error": "It failed its check, and can read far too low. For 17 films of silicon nitride, silicon and carbon at room temperature, it gave a median 0.7 of the measured value, and 0.4 to 1.0 for eight in ten. It told them apart no better than one constant does. Hydrogenated silicon came out at a third of the measured value, and a bulk diamond-like carbon at under a tenth. Three carbon films read 0.8 to 1.5 at room temperature, and 0.4 to 0.9 at 100 K.", "at_300_k_w_per_m_k": 0.585, "along_x_y_and_z_at_300_k_w_per_m_k": [0.523, 0.627, 0.607], "by_temperature_w_per_m_k": {"100 K": 0.285, "150 K": 0.405, "200 K": 0.488, "250 K": 0.545, "300 K": 0.585, "400 K": 0.638, "500 K": 0.669, "600 K": 0.688}}, "run_times": ["r²SCAN+rVV10 relaxation, perturbation theory and Allen–Feldman sums in our DFT code (123 atoms): 1,423 s on 16 vCPUs (AMD EPYC)."]}